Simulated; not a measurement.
{"formula": "C12H6Li2O4", "space_group": "P2_1/c", "property": "spin–orbit splittings at the band edges", "method": {"name": "r²SCAN with spin–orbit coupling", "program": "dft", "known_error": "In our tests on 11 semiconductors with no atom heavier than tellurium, r²SCAN's split-off energies were typically 5% under the measured ones (in Carrier and Wei, arXiv:cond-mat/0403409), while its gaps are usually too narrow, and its spin splittings have had only one test against measurement (Sakano et al., arXiv:1205.3005)."}, "notes": ["The bands, and so the gap, were made self-consistent with spin–orbit coupling, with no atom moved.", "The crystal has an inversion, which with time reversal keeps every level twofold, so no band's spins are split.", "Coordinates of k are in the reciprocal axes of the conventional cell.", "The remaining notes are on the crystal's structure and ground state.", "The gap in r²SCAN+rVV10 is typically 20 to 30% too narrow, by our tests."], "caution": "The crystal's structure or ground state is in some doubt; see the notes after the results.", "structure": {"cell": {"a": 10.192, "b": 5.347, "c": 8.355, "beta": 100.76}, "sites": [["Li", "4e", 0.014, 0.1144, 0.147], ["H", "4e", 0.2732, 0.1774, 0.208], ["H", "4e", 0.2979, 0.6449, 0.4416], ["H", "4e", 0.497, 0.0545, 0.1673], ["C", "4e", 0.1401, 0.611, 0.1127], ["C", "4e", 0.2713, 0.5258, 0.0759], ["C", "4e", 0.3281, 0.2032, 0.6391], ["C", "4e", 0.3415, 0.6792, 0.9892], ["C", "4e", 0.4533, 0.2288, 0.1177], ["C", "4e", 0.4711, 0.6146, 0.9668], ["O", "4e", 0.0776, 0.0351, 0.6913], ["O", "4e", 0.1005, 0.6716, 0.5683]], "relaxed_in": "r²SCAN+rVV10", "starting_structure": "a measured one from the Crystallography Open Database"}, "values": {"r²SCAN_gap_without_the_coupling_eV": 2.65, "r²SCAN_gap_with_the_coupling_eV": 2.65, "valence_top_at": "zone-boundary point k = (0.5, 0.5, −0.5)", "conduction_bottom_at": "near k = (0.5, 0.37, 0)", "valence_spin_splitting_meV": 0, "valence_spin_splitting_coefficient_α_eV_Å": 0, "conduction_spin_splitting_meV": 0, "conduction_spin_splitting_coefficient_α_eV_Å": 0}, "ground_state": {"method": "r²SCAN+rVV10", "program": "dft", "energy_above_hull_meV_per_atom": 140, "magnetic_order": "none"}, "notes_on_the_results": {"notes": ["Without the coupling, neither edge is a threefold level that lies clear of the other bands, so no split-off energy is given.", "The remaining notes are on the crystal's structure and ground state.", "Its volume ends 5% smaller than in the measured structure from which it began."]}, "run_times": {"this_property": ["r²SCAN single point, 2 runs (48 atoms): 7 s (24 k-points) and 11 s (96 k-points) on 16 vCPUs (AMD EPYC).", "r²SCAN single point with band energies, 3 runs (48 atoms, 24 k-points): from 14 s (bands at 48 k-points) to 15 s (bands at 74 k-points) on 16 vCPUs (AMD EPYC), summing to 43 s.", "r²SCAN+SOC single point with band energies (48 atoms, 24 k-points, with a search for the band edges over many further k-points): 17 s on 16 vCPUs (AMD EPYC).", "Together these used 21 vCPU-minutes."]}}